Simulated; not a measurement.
{"formula": "GdFe3(BO3)4", "space_group": "R32", "property": "a lanthanide's 4f levels, the gap with them, and whether a valence holds", "method": {"name": "r²SCAN+U on the 4f shell, starting from the crystal as relaxed in r²SCAN+U (U = 2.5 eV on Fe)", "program": "our DFT code", "settings": {"U": 5, "valence": 3}, "run_in": "r²SCAN+U, with Gd³⁺ and U = 5 eV", "in_general": "The crystal is recalculated, unmoved, with U on the 4f electrons, their spins usually parallel, without spin–orbit coupling or multiplets. Gaps are mostly too narrow: at U = 5 eV, EuO gets 0.3 eV in its measured cell, against 0.9 measured (Steeneken, arXiv:1203.6771), and less if relaxed without U. Trivalent ions' 4f levels lie too low against anions' states (empty ones by 1.5–2.5 eV in four oxides), widening Ce³⁺'s gaps. Our DFT code or VASP gives the states and their weights on the 4f shell, and our own scripts steer the shell to its valence and read the levels from those weights.", "caveats": ["This method tends to put a trivalent ion's 4f levels too low against an anion's states. At U = 5 eV, measured gaps put that error at 1.5 to 2.5 eV for the empty levels of four oxides. Filled levels seem at least as far off, and the error may be different beside other anions.", "The U of 5 eV was chosen here among published values, partly by the measured gaps of the lanthanides' sesquioxides, which may have included this crystal."]}, "structure": {"cell": {"a": 9.578, "c": 7.6}, "sites": [["Gd", "3a", 0, 0, 0], ["Fe", "9d", 0.5488, 0, 0], ["B", "3b", 0, 0, 0.5], ["B", "9e", 0.4489, 0, 0.5], ["O", "9e", 0.5923, 0, 0.5], ["O", "9e", 0.8562, 0, 0.5], ["O", "18f", 0.0237, 0.2112, 0.1826]], "relaxed_in": "r²SCAN+U (U = 2.5 eV on Fe)", "starting_structure": "a measured one from the Crystallography Open Database"}, "values": {"band_gap_with_the_4f_electrons_by_r²SCAN+U_in_eV": 2.68, "position_of_the_highest_filled_4f_level_by_r²SCAN+U_in_eV": -5.6, "position_of_the_lowest_empty_4f_level_by_r²SCAN+U_in_eV": 6.2, "whether_the_4f_shell_keeps_its_valence_in_r²SCAN+U": true}, "notes_on_the_results": {"notes": ["4f levels: our DFT code calculated the crystal again in r²SCAN+U, with U − J = 5 eV on Gd's 4f electrons, which are in the valence, without spin–orbit coupling and without moving an atom. It started Gd as Gd³⁺, 4f⁷, with the 4f spins in the ground state's order.", "The ground state's U of 2.5 eV on Fe is kept.", "The shell keeps that count. Its empty orbitals take 0.03 electrons more, by mixing with the neighbours' states.", "The highest filled 4f level is centred 5.6 eV below the top of the filled states that are less than half 4f, and the lowest empty one 6.2 eV above that top. This method tends to put a trivalent ion's 4f levels too low against an anion's states. At U = 5 eV, measured gaps put that error at 1.5 to 2.5 eV for the empty levels of four oxides. Filled levels seem at least as far off, and the error may be different beside other anions.", "Band gap with the 4f electrons: 2.68 eV, from states that are 0% 4f to states that are 0% 4f.", "The spin moment on Gd is 6.93 μB, and the net spin moment 0.00 μB per formula unit."]}, "run_times": {"this_calculation": ["Our DFT code, r²SCAN+U ground state and band edges (40 atoms, 3×3×3 k-mesh, spin-polarised): 73 s on 32 vCPUs (AMD EPYC)."]}}